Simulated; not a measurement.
{"formula": "K2CrH5", "space_group": "P4/mmm", "property": "refractive index and optical absorption", "method": {"name": "r²SCAN by independent particles, moved to HSE06's gap, without excitons, local fields, phonons or spin–orbit coupling", "program": "dft", "known_error": "We have no test on magnets, and in our tests on 54 other crystals with direct gaps over 1.2 eV, it missed the refractive index measured below the gap by 3% on average."}, "notes": ["In a magnet one shift for all transitions is crude, and those within an ion's own shell, which colour many such crystals, are missing.", "HSE06 can open a false gap in a magnetic chalcogenide, pnictide or intermetallic compound of V, Cr, Fe, Co or Ni that is really a metal, or make a real gap far too wide: in one of our tests three times the measured one.", "The onsets share the error of HSE06's gap. In our tests on 44 magnetic insulators of 3d metals, HSE06 missed the measured gap, mostly an edge of absorption, by 0.7 eV on average, and was usually too wide.", "The remaining notes are on the crystal's structure and ground state.", "r²SCAN can choose the wrong magnetic order, or give one to a crystal that really has none."], "caution": "The crystal's structure or ground state is in some doubt; see the notes after the results.", "values": {"refractive_index_at_long_wavelengths": 1.65, "electronic_permittivity": 2.73, "refractive_index_at_589_nm": 1.69, "refractive_index_at_589_nm_by_polarisation": {"across c": 1.68, "along c": 1.7}, "birefringence_at_long_wavelengths": 0.019, "birefringence_at_589_nm": 0.024, "abbe_number": 25, "onset_of_direct_absorption_at_1_per_μm_eV": 4.61, "onset_above_band_gap_eV": 0.46, "onset_of_direct_absorption_at_10_per_μm_eV": 5.4, "direct_absorption_at_589_nm_per_μm": 0, "efficiency_of_an_ideal_solar_cell_0.5_μm_thick_by_direct_absorption_percent": 0.0}, "structure": {"cell": {"a": 5.992, "c": 3.56}, "sites": [["K", "2e", 0, 0.5, 0.5], ["Cr", "1a", 0, 0, 0], ["H", "1b", 0, 0, 0.5], ["H", "4j", 0.2044, 0.2044, 0]], "relaxed_in": "r²SCAN", "starting_structure": "a calculated one, made by putting other elements into a structure from the Materials Project or the Crystallography Open Database and relaxing it with the learned potential PET-OMat"}, "ground_state": {"method": "r²SCAN", "program": "dft", "energy_above_hull_meV_per_atom": 0, "magnetic_order": "antiferromagnetic"}, "notes_on_the_results": {"notes": ["Every transition is moved up by 1.35 eV, which makes the least direct gap 4.15 eV, as in HSE06. That is also its band gap.", "The transition across r²SCAN's least direct gap is forbidden or nearly so: its Kane energy 2|p|²/m is under 0.01 eV. The first transition at that point whose mean Kane energy is 1 eV or more lies 2.10 eV higher.", "Direct absorption that is under 1 per μm, but can still matter in a thick piece, begins at the least direct gap of 4.15 eV.", "Some polarisation reaches 1 per μm at 4.56 eV, and at 5.30 eV all of them do, a spread of 0.74 eV. By axis, it is first reached at 4.56 eV across c and 5.30 eV along c.", "Up to 11 eV, the mean ε₂, smoothed by 0.1 eV, has peaks of 1.4 at 5.5 eV, 6.5 at 6.2 eV and 2.7 at 7.6 eV.", "The remaining notes are on the crystal's structure and ground state.", "Without a U, the gap in r²SCAN of a compound with moments on an open d shell can be several times too narrow."]}, "run_times": {"this_property": ["HSE06 single point with band energies (16 atoms, 3×3×3 k-mesh, bands at 4 k-points, spin-polarised): 12 s on 16 vCPUs (AMD EPYC).", "r²SCAN single point with independent-particle optics (16 atoms, 192 k-points, 48-point k-mesh for the optics, 100 bands, k·p interpolation between the k-points, spin-polarised): 12 s on 16 vCPUs (AMD EPYC).", "r²SCAN single point with independent-particle optics (16 atoms, 192 k-points, 1 k-point for the optics, 37 empty bands, spin-polarised): 14 s on 16 vCPUs (Intel Xeon).", "Together these used 10 vCPU-minutes."]}}